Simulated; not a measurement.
{"formula": "Y2FeIr4Ge3", "space_group": "P-4m2", "property": "vacancy", "of": {"defect": "Y vacancy", "charge": 0}, "method": {"name": "r²SCAN supercell, relaxed in a fixed cell", "program": "dft", "known_error": "In 25 pure metals the vacancy's energy was 0.3 eV from the measured one on average and up to 1.1 eV off; no alloy or metallic compound was checked, and of magnetic compounds only two oxides, whose O vacancies were 0.3 and 0.9 eV too high."}, "notes": ["It is in an antiferromagnetic supercell of 80 atoms that repeats every 11.0 Å.", "In the compound the chemical potential of Y is at most its element's, and wherever it is lower, the vacancy costs less by as much.", "The values leave out spin–orbit coupling.", "The remaining notes are on the crystal's structure and ground state.", "r²SCAN puts the magnetic metals Cr, Fe and Co too low in energy beside many of their compounds, so one that has been made can seem unstable, most of all where that element is among its competing phases.", "r²SCAN can give a metal moments that are too large, or that the real one lacks, and can choose the wrong order."], "structure": {"cell": {"a": 4.135, "c": 10.228}, "sites": [["Y", "2g", 0, 0.5, 0.2513], ["Fe", "1a", 0, 0, 0], ["Ir", "1c", 0.5, 0.5, 0.5], ["Ir", "1d", 0, 0, 0.5], ["Ir", "2g", 0, 0.5, 0.8684], ["Ge", "1b", 0.5, 0.5, 0], ["Ge", "2g", 0, 0.5, 0.6328]], "relaxed_in": "r²SCAN", "starting_structure": "a calculated one from the Alexandria database"}, "values": {"formation_energy_with_its_atom_put_in_its_element_eV": 4.34, "the_same_with_no_atom_moved_eV": 4.5, "element_as": "hcp Y (space group P6_3/mmc, ferromagnetic in r²SCAN, unlike the real metal; the moments lower that metal by about 40 meV per Y atom)", "change_of_net_moment_muB": 0.0}, "ground_state": {"method": "r²SCAN", "program": "dft", "energy_above_hull_meV_per_atom": 48, "magnetic_order": "antiferromagnetic"}, "notes_on_the_results": {"notes": ["Relaxing moves the nearest atoms: 6 Ge by between 0.04 Å inwards and 0.11 Å outwards; 8 Ir by 0.02 Å inwards on average; 2 Fe by 0.09 Å inwards.", "A learned potential (PET-OMat) gave DFT its first guess, and found no other low minimum by pushing the atoms around this vacancy."]}, "run_times": {"this_property": ["The learned potential PET-OMat, relaxations of a supercell with a vacancy (79 atoms, 1 defect position): 37 s on 16 vCPUs (AMD EPYC).", "r²SCAN relaxation in a fixed cell, 2 runs (12 k-points, spin-polarised): 5.5 min (80 atoms, 5 steps) and 12 min (79 atoms, 6 steps) on 16 vCPUs (Intel Xeon).", "r²SCAN single point, 2 runs (spin-polarised): 1.7 min (79 atoms, 12 k-points) and 3.4 min (20 atoms, 480 k-points) on 16 vCPUs.", "r²SCAN single point (20 atoms, 48 k-points, spin-polarised): 1.8 min on 4 vCPUs (Intel Xeon).", "r²SCAN single point (79 atoms, 120 k-points, spin-polarised): 14 min on 32 vCPUs (Intel Xeon).", "Together these used 14 vCPU-hours.", "Its runs, timed or not, include those on the perfect crystal, but not any shared ones behind its element's energy."]}}